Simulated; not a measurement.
{"formula": "Li8N2Te", "space_group": "I4_1md", "property": "electronic permittivity and Born charges", "method": {"name": "HSE06 perturbation theory, with the ions held, on the structure from r²SCAN", "program": "dft", "known_error": "In our tests of HSE06 on 19 crystals without moments, the electronic permittivity was typically 2% from the measured one, and at worst 35% too low."}, "notes": ["The indices and the reflectance, at normal incidence, hold well below the gap and above the vibrations, and the polarisability is by Clausius and Mossotti's relation. A single permittivity is a mean over directions, and the single index and the reflectance follow from the mean electronic permittivity. The principal indices are listed lowest first, and the birefringence is their spread.", "Tensors have x along a and y in the plane of a and b, and a Born tensor is that of the atom at its site's listed position, with a row for each direction of the field. An element's sites are numbered in the structure's order.", "The structure's stability wasn't tested in HSE06.", "The values leave out spin–orbit coupling.", "The remaining notes are on the crystal's structure and ground state.", "The gap in r²SCAN is typically 20 to 30% too narrow, by our tests."], "values": {"electronic_permittivity": 5.4, "refractive_index": 2.32, "principal_refractive_indices": [2.323, 2.325, 2.325], "birefringence": 0.003, "reflectance_below_the_gap": 0.159, "electronic_polarisability_Å3_per_formula_unit": 18.6, "electronic_permittivity_tensor": [[5.41, 0, 0], [0, 5.41, 0], [0, 0, 5.39]], "born_charges_e": [{"site": "Li1", "mean": 1.01, "tensor": [[0.83, 0, 0], [0, 1.1, 0], [0, 0, 1.09]]}, {"site": "Li2", "mean": 1.12, "tensor": [[1.23, 0, 0], [0, 0.78, 0], [0, 0, 1.34]]}, {"site": "Li3", "mean": 0.88, "tensor": [[0.81, 0, 0], [0, 0.93, -0.13], [0, -0.08, 0.89]]}, {"site": "Li4", "mean": 0.95, "tensor": [[0.99, -0.1, -0.11], [-0.02, 0.98, -0.05], [-0.08, -0.08, 0.89]]}, {"site": "N", "mean": -2.73, "tensor": [[-2.9, 0, 0], [0, -2.52, 0.08], [0, 0.06, -2.77]]}, {"site": "Te", "mean": -2.24, "tensor": [[-2.17, 0, 0], [0, -2.32, 0], [0, 0, -2.24]]}]}, "structure": {"cell": {"a": 7.167, "c": 10.191}, "sites": [["Li", "4a", 0, 0, 0], ["Li", "4a", 0, 0, 0.4178], ["Li", "8b", 0, 0.1542, 0.1845], ["Li", "16c", 0.1861, 0.2456, 0.5476], ["N", "8b", 0, 0.269, 0.3759], ["Te", "4a", 0, 0, 0.7296]], "relaxed_in": "r²SCAN", "starting_structure": "a calculated one from the Materials Project"}, "ground_state": {"method": "r²SCAN", "program": "dft", "energy_above_hull_meV_per_atom": 0, "magnetic_order": "none"}, "run_times": {"this_property": ["HSE06 single point (22 atoms, 2×2×2 k-mesh): 7 s on 16 vCPUs (Intel Xeon).", "HSE06 DFPT permittivity and Born charges with their ground state (22 atoms, 2×2×2 k-mesh, further k-points of its own for the field's response): 73 s on 16 vCPUs (Intel Xeon).", "Together these used 21 vCPU-minutes."]}}